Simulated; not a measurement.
{"formula": "LaAu3Sc4O12", "space_group": "Im-3", "property": "electronic permittivity and Born charges", "method": {"name": "HSE06 perturbation theory, with the ions held, on the structure from r²SCAN", "program": "dft", "known_error": "In our tests of HSE06 on 19 crystals without moments, the electronic permittivity was typically 2% from the measured one, and at worst 35% too low."}, "notes": ["The indices and the reflectance, at normal incidence, hold well below the gap and above the vibrations, and the polarisability is by Clausius and Mossotti's relation.", "Tensors have x along a and y in the plane of a and b, and a Born tensor is that of the atom at its site's listed position, with a row for each direction of the field.", "The structure's stability wasn't tested in HSE06.", "The values leave out spin–orbit coupling.", "The remaining notes are on the crystal's structure and ground state.", "In our tests on compounds of Rh, Ir, Pd, Pt or Au with oxygen or a halogen, the gap in r²SCAN was typically 30 to 50% narrower than HSE06's, which may itself be too wide."], "structure": {"cell": {"a": 7.845}, "sites": [["La", "2a", 0, 0, 0], ["Au", "6b", 0, 0.5, 0.5], ["Sc", "8c", 0.25, 0.25, 0.25], ["O", "24g", 0, 0.1654, 0.3018]], "relaxed_in": "r²SCAN", "starting_structure": "a calculated one from the Alexandria database"}, "values": {"electronic_permittivity": 5.15, "refractive_index": 2.27, "principal_refractive_indices": [2.27, 2.27, 2.27], "birefringence": 0.0, "reflectance_below_the_gap": 0.151, "electronic_polarisability_Å3_per_formula_unit": 33.5, "electronic_permittivity_tensor": [[5.15, 0, 0], [0, 5.15, 0], [0, 0, 5.15]], "born_charges_e": [{"site": "La", "mean": 4.38}, {"site": "Au", "mean": 2.34, "tensor": [[3.84, 0, 0], [0, 0.86, 0], [0, 0, 2.32]]}, {"site": "Sc", "mean": 4.25, "tensor": [[4.25, -0.61, 0.38], [0.38, 4.25, -0.61], [-0.61, 0.38, 4.25]]}, {"site": "O", "mean": -2.36, "tensor": [[-2.64, 0, 0], [0, -1.98, 0.62], [0, 0.66, -2.48]]}]}, "ground_state": {"method": "r²SCAN", "program": "dft", "energy_above_hull_meV_per_atom": 0, "magnetic_order": "none"}, "run_times": {"this_property": ["HSE06 single point (20 atoms, 3×3×3 k-mesh): 14 s on 16 vCPUs (Intel Xeon).", "HSE06 DFPT permittivity and Born charges with their ground state (20 atoms, 3×3×3 k-mesh, further k-points of its own for the field's response): 45 s on 16 vCPUs (AMD EPYC).", "Together these used 16 vCPU-minutes."]}}